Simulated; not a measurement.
{"material": "amorphous SiO₂/largely crystalline HfO₂ with an oxide layer of 50% Na and 50% Zr", "family": "dipole layers between amorphous silica and largely crystalline hafnia", "design": {"dopant": "Zr", "codopant": "Na", "share": 50}, "added_cations_1e14_per_cm2": {"Na": 3.63, "Zr": 3.63}, "method": "Learned potentials made this structure. NEP89 quenched the two films, and PET-MAD relaxed them, and then, with every mass set to 25 u, melted the middle of the stack at 5000 K, held it at 3200 K for 4.5 ps, cooled it to 1400 K in 9 ps and then to 100 K, and relaxed it. r²SCAN at 500 eV (PAW, Γ point, dipole correction) then relaxed it for up to 12 steps, towards 0.12 eV/Å. Atoms tagged 0 stayed where the potentials put them, and those tagged 2 moved as one body. The undoped stacks' and crystalline oxides' values were calculated beforehand in the DFT code, with the same PAW files. A threshold shift is the vacuum step of a blank, which is the same stack with a layer of HfO₂, less this stack's.", "check_against_measurements": "This method missed its check: for six elements, differences between mean shifts were 0.32 V off, where 0.25 was allowed and predicting no change gives 0.44. That supports a large change's direction, and not its size. The other quantities are unchecked. No measured shift was compared for Na. No measured shift was compared for Zr.", "limits": "There is no silicon channel, gate metal or fixed charge, and the layer was put at the interface by hand. The potentials have no explicit long-range electrostatics. PET-MAD's energies favour large dipoles more than r²SCAN's do, so it probably exaggerates differences between layers. The slab's free faces can set its gap. The melt's height is fixed by an assumed volume for each oxide, which the added thickness mostly repeats.", "note": "This is one small glass. Its step scatters from glass to glass by 0.6 to 1.2 V, depending on the layer, so only the mean of many is a prediction. A state's shares are as the DFT code divides it among the atoms, and another division would give other shares.", "zero_of_the_shifts": "The blank only adds HfO₂ to HfO₂, which should shift nothing, yet its vacuum step lies 0.26 ± 0.05 V from that of the stack with no layer, for an unknown cause. So the zero of these shifts is unsure by about that much, and those from the blank were mostly more negative than the measured ones.", "threshold_shift_of_all_cells_V": {"mean": -0.966, "standard_error": 0.083, "cells": 127, "mean_from_the_stack_with_no_layer": -0.701}, "r2SCAN": {"vacuum_step_hafnia_less_silica_eV": -1.009, "slab_gap_eV": 3.743, "highest_filled_state_shares": {"O": 0.93, "Si": 0.04, "Hf": 0.0, "Zr": 0.0, "Na": 0.02}, "lowest_empty_state_shares": {"O": 0.38, "Si": 0.0, "Hf": 0.61, "Zr": 0.0, "Na": 0.0}, "threshold_shift_V": 0.235, "largest_force_left_eV_per_angstrom": 0.115, "dopants": {"Na": {"effective_coordination_number": 3.58, "oxygen_bond_angstrom": 2.309, "share_of_its_oxygens_on_Si": 0.57, "share_of_its_oxygens_on_Hf": 0.43}, "Zr": {"effective_coordination_number": 5.24, "oxygen_bond_angstrom": 2.084, "share_of_its_oxygens_on_Si": 0.45, "share_of_its_oxygens_on_Hf": 0.5}}, "Si_O_Si_bridges": 41, "oxygens_on_one_Si": 15, "O_O_bonds": 0}, "structure_from_the_learned_potentials": {"cell_angstrom": [10.5, 10.5, 29.0], "elements": "O O O O O O Si O O O O Si O Si O O O O O O Si Si O O O Si O O Si Si O O Si O O O Si Si O O O Si O Si O Si O O O O O Si Si Si O O Si Si O Si O Si O Si O O O Si O O O Si O O O Hf O O O Hf Hf Hf O O O Hf Hf O O O O O O O O O O O Hf O O Hf O Hf O Hf O O Hf Hf O O Hf O O Hf Hf Hf O O O O O Hf Hf Hf O O O O O O Hf O O O Hf Hf O O Hf Hf O O O Zr O Na O O Na O O Na O Zr Zr O O Na Zr O", "tags": "100011010110110101000100011010111101001101001011100110001101101100100010121122221211212212122221111112212112212121122112222121111212211211122212111111111111111111", "positions_angstrom": [[10.005, 5.029, 12.472], [0.661, 9.747, 8.302], [6.392, 0.08, 6.037], [7.056, 6.276, 7.927], [9.269, 1.028, 11.843], [6.575, 4.443, 9.807], [3.548, 4.322, 8.549], [8.657, 10.423, 14.694], [1.014, 5.761, 5.679], [4.993, 8.998, 10.488], [6.714, 4.339, 18.64], [2.032, 4.522, 5.978], [3.689, 7.012, 11.555], [6.564, 9.251, 10.094], [0.21, 8.219, 6.184], [8.586, 2.069, 9.574], [8.786, 9.761, 7.027], [3.553, 5.348, 9.751], [6.623, 9.384, 8.452], [3.448, 2.837, 9.196], [7.683, 5.137, 8.858], [3.571, 8.245, 10.506], [4.848, 4.446, 7.58], [6.923, 8.059, 6.102], [3.56, 4.6, 5.326], [10.372, 6.121, 9.651], [4.884, 4.486, 11.82], [0.083, 6.417, 8.091], [2.028, 9.452, 9.184], [8.781, 2.547, 8.052], [7.455, 8.073, 10.748], [2.276, 4.886, 12.144], [8.355, 8.832, 14.534], [2.952, 8.088, 8.939], [0.452, 0.403, 5.924], [7.337, 5.265, 12.252], [10.4, 6.648, 6.48], [6.131, 1.59, 6.605], [8.766, 5.766, 9.879], [5.308, 7.126, 17.877], [1.228, 3.154, 5.529], [0.77, 4.379, 11.696], [7.602, 1.926, 7.164], [0.953, 1.858, 6.49], [0.691, 4.801, 10.105], [5.069, 4.354, 5.973], [10.428, 7.283, 10.768], [2.211, 9.197, 10.848], [7.139, 2.72, 11.709], [2.431, 1.623, 7.1], [10.278, 2.245, 7.544], [0.001, 1.643, 12.746], [7.983, 1.479, 10.96], [3.51, 1.493, 8.292], [5.62, 2.829, 5.653], [5.017, 1.381, 7.758], [7.849, 5.648, 18.518], [6.437, 4.209, 11.416], [8.871, 6.285, 5.994], [3.606, 5.389, 11.364], [1.056, 0.607, 13.363], [7.275, 6.494, 6.335], [1.951, 8.58, 14.536], [9.017, 6.446, 16.121], [2.263, 4.556, 7.59], [8.531, 4.134, 7.92], [7.009, 0.22, 10.696], [10.399, 9.663, 6.857], [6.222, 5.468, 5.58], [3.064, 0.186, 9.101], [9.152, 8.318, 13.158], [7.186, 9.444, 6.916], [9.482, 1.779, 17.936], [4.007, 10.281, 23.661], [3.937, 9.366, 19.586], [9.263, 8.283, 19.562], [9.243, 2.634, 21.66], [7.503, 7.841, 23.616], [7.509, 10.284, 23.664], [5.754, 3.882, 23.244], [5.618, 2.906, 19.594], [7.506, 1.223, 22.139], [7.295, 1.299, 16.548], [7.503, 1.719, 19.876], [4.004, 2.588, 23.611], [9.469, 2.841, 19.613], [4.009, 6.468, 22.138], [9.256, 0.104, 21.85], [2.186, 9.567, 17.746], [4.003, 5.031, 23.669], [5.807, 9.872, 17.978], [2.249, 2.628, 21.659], [0.509, 5.028, 23.674], [9.251, 7.882, 21.658], [5.758, 0.105, 21.847], [4.074, 4.162, 19.669], [9.122, 4.619, 18.75], [4.872, 4.752, 16.615], [9.18, 1.505, 15.788], [7.438, 6.584, 19.856], [3.8, 0.3, 15.909], [5.758, 9.133, 23.236], [5.752, 2.631, 21.656], [3.955, 5.609, 18.176], [7.504, 5.033, 23.673], [2.36, 2.969, 19.512], [2.231, 1.6, 18.091], [0.499, 2.586, 23.614], [9.253, 3.883, 23.248], [5.629, 8.237, 19.451], [5.758, 5.352, 21.854], [4.041, 1.55, 19.992], [7.506, 6.471, 22.144], [0.559, 9.286, 19.733], [5.309, 2.148, 17.785], [2.26, 9.13, 23.237], [0.51, 6.465, 22.141], [7.53, 0.314, 18.333], [0.532, 6.767, 19.997], [2.265, 7.877, 21.652], [7.498, 2.59, 23.617], [4.013, 7.839, 23.609], [9.257, 5.356, 21.862], [2.286, 8.178, 19.468], [4.006, 1.219, 22.136], [0.566, 5.515, 18.364], [10.449, 5.698, 16.408], [7.605, 5.777, 16.854], [0.454, 0.577, 16.202], [0.514, 7.836, 23.608], [9.221, 9.774, 18.078], [2.258, 5.35, 21.851], [9.257, 9.134, 23.242], [0.49, 1.461, 20.022], [0.632, 3.984, 19.853], [0.507, 10.277, 23.667], [6.446, 3.499, 16.468], [0.591, 0.277, 18.271], [6.803, 8.523, 14.492], [2.254, 0.102, 21.848], [0.505, 1.218, 22.141], [2.255, 3.882, 23.244], [2.252, 6.84, 17.935], [5.759, 7.88, 21.652], [7.461, 9.239, 19.8], [8.669, 6.907, 11.901], [9.173, 6.93, 18.118], [5.902, 6.842, 15.639], [3.963, 6.808, 20.022], [6.456, 3.625, 14.486], [5.944, 10.468, 15.136], [9.094, 8.044, 15.792], [0.75, 2.769, 11.84], [1.722, 6.658, 15.464], [8.587, 5.927, 14.579], [8.333, 4.107, 13.946], [3.922, 0.338, 17.95], [9.715, 2.443, 13.955], [2.213, 4.366, 17.971], [0.796, 8.835, 12.537], [2.001, 10.327, 15.106], [8.519, 3.466, 15.91]]}, "structure_after_r2SCAN": {"cell_angstrom": [10.5, 10.5, 29.0], "elements": "O O O O O O Si O O O O Si O Si O O O O O O Si Si O O O Si O O Si Si O O Si O O O Si Si O O O Si O Si O Si O O O O O Si Si Si O O Si Si O Si O Si O Si O O O Si O O O Si O O O Hf O O O Hf Hf Hf O O O Hf Hf O O O O O O O O O O O Hf O O Hf O Hf O Hf O O Hf Hf O O Hf O O Hf Hf Hf O O O O O Hf Hf Hf O O O O O O Hf O O O Hf Hf O O Hf Hf O O O Zr O Na O O Na O O Na O Zr Zr O O Na Zr O", "tags": "100011010110110101000100011010111101001101001011100110001101101100100010121122221211212212122221111112212112212121122112222121111212211211122212111111111111111111", "positions_angstrom": [[10.036, 5.166, 12.491], [0.661, 9.747, 8.302], [6.392, 0.08, 6.037], [7.056, 6.276, 7.927], [9.256, 1.106, 11.829], [6.55, 4.438, 9.768], [3.548, 4.322, 8.549], [8.422, 10.794, 14.515], [1.014, 5.761, 5.679], [4.97, 9.067, 10.485], [6.526, 4.838, 18.452], [2.032, 4.522, 5.978], [3.733, 7.04, 11.541], [6.537, 9.299, 10.089], [0.21, 8.219, 6.184], [8.582, 2.086, 9.57], [8.786, 9.761, 7.027], [3.538, 5.362, 9.742], [6.623, 9.384, 8.452], [3.448, 2.837, 9.196], [7.683, 5.137, 8.858], [3.573, 8.274, 10.505], [4.848, 4.446, 7.58], [6.923, 8.059, 6.102], [3.56, 4.6, 5.326], [10.337, 6.187, 9.657], [4.869, 4.497, 11.794], [0.083, 6.417, 8.091], [2.029, 9.454, 9.179], [8.781, 2.547, 8.052], [7.404, 8.102, 10.72], [2.281, 4.961, 12.165], [8.174, 9.2, 14.3], [2.961, 8.099, 8.936], [0.452, 0.403, 5.924], [7.324, 5.349, 12.142], [10.4, 6.648, 6.48], [6.131, 1.59, 6.605], [8.751, 5.784, 9.885], [5.189, 7.576, 17.697], [1.228, 3.154, 5.529], [0.772, 4.478, 11.701], [7.602, 1.926, 7.164], [0.953, 1.858, 6.49], [0.703, 4.906, 10.122], [5.069, 4.354, 5.973], [10.371, 7.388, 10.734], [2.197, 9.202, 10.839], [7.117, 2.765, 11.69], [2.431, 1.623, 7.1], [10.278, 2.245, 7.544], [-0.054, 1.779, 12.733], [7.962, 1.523, 10.956], [3.51, 1.493, 8.292], [5.62, 2.829, 5.653], [5.017, 1.381, 7.758], [7.691, 6.12, 18.292], [6.421, 4.245, 11.382], [8.871, 6.285, 5.994], [3.608, 5.42, 11.353], [0.966, 0.746, 13.391], [7.275, 6.494, 6.335], [1.915, 8.742, 14.52], [8.87, 6.846, 15.866], [2.263, 4.556, 7.59], [8.531, 4.134, 7.92], [6.993, 0.263, 10.686], [10.399, 9.663, 6.857], [6.222, 5.468, 5.58], [3.064, 0.186, 9.101], [9.04, 8.667, 12.981], [7.186, 9.444, 6.916], [9.288, 2.183, 17.795], [3.838, 10.783, 23.468], [3.736, 9.839, 19.376], [9.093, 8.72, 19.358], [9.074, 3.136, 21.467], [7.334, 8.342, 23.423], [7.34, 10.785, 23.471], [5.585, 4.384, 23.051], [5.45, 3.391, 19.406], [7.337, 1.725, 21.946], [7.105, 1.704, 16.411], [7.33, 2.214, 19.702], [3.835, 3.09, 23.418], [9.3, 3.312, 19.43], [3.84, 6.97, 21.945], [9.087, 0.606, 21.657], [1.992, 10.003, 17.5], [3.834, 5.533, 23.476], [5.65, 10.329, 17.844], [2.08, 3.13, 21.466], [0.34, 5.53, 23.48], [9.082, 8.384, 21.465], [5.589, 0.607, 21.654], [3.904, 4.642, 19.472], [8.943, 5.068, 18.552], [4.716, 5.2, 16.399], [8.999, 1.816, 15.654], [7.294, 7.059, 19.642], [3.686, 0.647, 15.774], [5.59, 9.635, 23.043], [5.583, 3.133, 21.463], [3.814, 6.066, 17.975], [7.335, 5.534, 23.48], [2.198, 3.434, 19.304], [2.061, 2.035, 17.908], [0.33, 3.088, 23.421], [9.084, 4.384, 23.055], [5.458, 8.712, 19.263], [5.589, 5.854, 21.661], [3.879, 2.037, 19.808], [7.337, 6.973, 21.951], [0.391, 9.746, 19.546], [5.12, 2.62, 17.603], [2.091, 9.632, 23.043], [0.341, 6.967, 21.948], [7.376, 0.758, 18.205], [0.353, 7.236, 19.785], [2.096, 8.379, 21.459], [7.33, 3.091, 23.423], [3.844, 8.34, 23.416], [9.088, 5.857, 21.668], [2.11, 8.627, 19.267], [3.837, 1.721, 21.943], [0.408, 5.969, 18.156], [10.295, 6.108, 16.19], [7.463, 6.178, 16.602], [0.253, 0.926, 16.067], [0.345, 8.338, 23.415], [9.038, 10.193, 17.886], [2.088, 5.852, 21.658], [9.088, 9.636, 23.048], [0.33, 1.956, 19.841], [0.473, 4.459, 19.627], [0.338, 10.779, 23.474], [6.292, 3.919, 16.277], [0.413, 0.734, 18.116], [6.629, 8.867, 14.216], [2.085, 0.604, 21.654], [0.336, 1.72, 21.948], [2.086, 4.383, 23.051], [2.096, 7.28, 17.743], [5.59, 8.382, 21.459], [7.304, 9.702, 19.652], [8.65, 7.064, 11.919], [8.997, 7.36, 17.9], [5.706, 7.266, 15.443], [3.795, 7.292, 19.82], [6.387, 3.925, 14.321], [5.803, 10.841, 14.939], [8.898, 8.442, 15.581], [0.724, 2.869, 11.806], [1.707, 6.674, 15.16], [8.497, 6.31, 14.297], [8.321, 4.379, 13.849], [3.779, 0.805, 17.783], [9.632, 2.683, 13.852], [2.062, 4.81, 17.745], [0.753, 9.064, 12.522], [1.875, 10.467, 15.183], [8.416, 3.839, 15.79]]}, "run_times": ["melt and quench of 2 cells with the learned potential PET-MAD, 64 runs (162 atoms): 2,088 to 6,656 s each on 4 vCPUs (AMD EPYC, Intel Xeon).", "r²SCAN relaxation, 127 runs (162 atoms): 109 to 982 s each on 16 vCPUs (AMD EPYC, Intel Xeon).", "HSE06 single point, 4 runs (162 atoms): 477 to 1,001 s each on 16 vCPUs (AMD EPYC, Intel Xeon)."]}